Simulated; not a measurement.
{"material": "amorphous SiO₂/largely crystalline HfO₂ with an oxide layer of 75% Ag and 25% Mo", "family": "dipole layers between amorphous silica and largely crystalline hafnia", "design": {"dopant": "Mo", "codopant": "Ag", "share": 75}, "added_cations_1e14_per_cm2": {"Ag": 5.44, "Mo": 1.81}, "method": "Learned potentials made this structure. NEP89 quenched the two films, and PET-MAD relaxed them, and then, with every mass set to 25 u, melted the middle of the stack at 5000 K, held it at 3200 K for 4.5 ps, cooled it to 1400 K in 9 ps and then to 100 K, and relaxed it. r²SCAN at 500 eV (PAW, Γ point, dipole correction) then relaxed it for up to 12 steps, towards 0.12 eV/Å. Atoms tagged 0 stayed where the potentials put them, and those tagged 2 moved as one body. The undoped stacks' and crystalline oxides' values were calculated beforehand in the DFT code, with the same PAW files. A threshold shift is the vacuum step of a blank, which is the same stack with a layer of HfO₂, less this stack's.", "check_against_measurements": "This method missed its check: for six elements, differences between mean shifts were 0.32 V off, where 0.25 was allowed and predicting no change gives 0.44. That supports a large change's direction, and not its size. The other quantities are unchecked. No measured shift was compared for Ag. No measured shift was compared for Mo.", "limits": "There is no silicon channel, gate metal or fixed charge, and the layer was put at the interface by hand. The potentials have no explicit long-range electrostatics. PET-MAD's energies favour large dipoles more than r²SCAN's do, so it probably exaggerates differences between layers. The slab's free faces can set its gap. The melt's height is fixed by an assumed volume for each oxide, which the added thickness mostly repeats.", "note": "This is one small glass. Its step scatters from glass to glass by 0.6 to 1.2 V, depending on the layer, so only the mean of many is a prediction. A state's shares are as the DFT code divides it among the atoms, and another division would give other shares.", "zero_of_the_shifts": "The blank only adds HfO₂ to HfO₂, which should shift nothing, yet its vacuum step lies 0.26 ± 0.05 V from that of the stack with no layer, for an unknown cause. So the zero of these shifts is unsure by about that much, and those from the blank were mostly more negative than the measured ones.", "threshold_shift_of_all_cells_V": {"mean": -0.892, "standard_error": 0.084, "cells": 124, "mean_from_the_stack_with_no_layer": -0.617}, "r2SCAN": {"vacuum_step_hafnia_less_silica_eV": -2.206, "slab_gap_eV": 1.981, "highest_filled_state_shares": {"O": 0.55, "Si": 0.02, "Hf": 0.01, "Ag": 0.42, "Mo": 0.0}, "lowest_empty_state_shares": {"O": 0.36, "Si": 0.0, "Hf": 0.03, "Ag": 0.26, "Mo": 0.34}, "threshold_shift_V": 1.23, "largest_force_left_eV_per_angstrom": 0.099, "dopants": {"Ag": {"effective_coordination_number": 2.73, "oxygen_bond_angstrom": 2.27, "share_of_its_oxygens_on_Si": 0.17, "share_of_its_oxygens_on_Hf": 0.5}, "Mo": {"effective_coordination_number": 3.81, "oxygen_bond_angstrom": 1.781, "share_of_its_oxygens_on_Si": 0.0, "share_of_its_oxygens_on_Hf": 0.5}}, "Si_O_Si_bridges": 47, "oxygens_on_one_Si": 2, "O_O_bonds": 0}, "structure_from_the_learned_potentials": {"cell_angstrom": [10.5, 10.5, 29.0], "elements": "O O O O O O Si O Si Si Si O O O O O Si Si Si O O O O O O Si Si Si O O O Si O O O O Si O O O O Si O O O O Si Si O O Si Si O O Si O O O O O Si Si Si Si O O O Si O O O Si O O Hf O O Hf O Hf O O O Hf O Hf O O O O Hf O Hf Hf Hf Hf O O O O O O Hf O O O Hf O Hf O O O O Hf O O Hf Hf O O O Hf O O Hf O Hf O O O Hf Hf O O O Hf Hf O O O O Hf O O Ag O O Ag Ag O Ag Mo Mo O Ag O O O O Ag O", "tags": "10111001101101000101001001100010000101111001000010001111001111100101010121112212222122111221211121121122211112112222121221122112211122122111222111111111111111111", "positions_angstrom": [[7.787, 2.626, 9.725], [5.072, 6.774, 6.403], [5.966, 5.453, 9.336], [8.112, 4.325, 11.664], [1.075, 8.309, 11.888], [7.881, 7.636, 6.066], [1.552, 8.604, 6.409], [6.155, 7.333, 11.021], [4.354, 5.325, 9.57], [4.148, 9.952, 6.241], [8.041, 0.048, 11.617], [3.834, 6.561, 10.505], [2.979, 3.093, 6.31], [3.462, 2.457, 12.281], [3.766, 5.393, 8.133], [9.77, 1.144, 8.498], [4.413, 2.364, 6.542], [5.387, 9.361, 13.148], [8.202, 1.289, 8.902], [3.945, 3.945, 10.272], [1.189, 4.68, 7.892], [5.832, 3.13, 6.234], [1.696, 0.401, 11.974], [2.469, 7.542, 7.273], [9.342, 5.638, 5.345], [0.958, 6.702, 11.572], [3.255, 0.883, 11.822], [9.357, 4.074, 5.792], [6.7, 7.83, 8.258], [0.802, 9.751, 7.272], [1.057, 6.546, 9.908], [0.252, 5.694, 8.753], [4.373, 0.968, 5.694], [9.897, 6.681, 7.753], [2.63, 5.498, 5.81], [8.271, 6.549, 9.974], [3.447, 0.871, 8.695], [8.079, 1.61, 12.112], [0.632, 9.85, 9.832], [5.916, 2.888, 11.676], [9.91, 6.198, 11.925], [7.42, 2.819, 6.514], [1.883, 1.278, 8.512], [4.85, 5.15, 12.413], [0.444, 3.66, 5.704], [4.423, 2.023, 8.13], [1.805, 4.212, 6.436], [0.62, 0.262, 8.511], [6.802, 9.76, 12.382], [3.784, 10.035, 7.834], [9.432, 7.019, 6.213], [6.34, 7.835, 6.68], [4.246, 10.474, 12.76], [9.874, 4.672, 9.685], [6.764, 6.857, 9.584], [1.888, 5.893, 12.582], [8.34, 2.939, 5.106], [7.462, 1.465, 7.447], [4.673, 7.867, 12.887], [3.729, 0.658, 10.279], [4.493, 3.633, 11.763], [9.014, 5.401, 10.849], [4.836, 6.702, 11.782], [3.541, 6.37, 6.858], [8.438, 3.956, 7.19], [7.806, 0.08, 9.964], [2.795, 9.296, 5.536], [7.475, 2.879, 11.296], [5.598, 9.187, 6.116], [9.543, 9.985, 11.904], [0.24, 7.899, 5.669], [0.603, 9.774, 11.443], [7.8, 3.176, 21.876], [3.665, 6.758, 18.295], [2.255, 6.651, 19.706], [8.938, 8.434, 20.174], [7.799, 10.177, 21.877], [3.961, 1.422, 22.373], [1.216, 1.624, 19.684], [1.296, 6.671, 23.468], [7.843, 1.424, 23.833], [10.328, 6.673, 22.074], [10.327, 3.173, 22.076], [7.641, 3.233, 19.702], [2.59, 4.922, 23.844], [1.296, 3.171, 23.469], [1.188, 8.414, 20.013], [10.222, 8.656, 16.413], [8.941, 1.397, 20.228], [7.843, 4.924, 23.832], [6.55, 3.171, 23.463], [3.675, 8.449, 20.254], [9.213, 4.922, 22.361], [2.498, 3.187, 19.81], [4.99, 5.036, 18.517], [7.536, 10.17, 19.775], [0.15, 1.422, 23.889], [3.678, 3.183, 18.194], [1.201, 4.676, 19.456], [5.403, 1.421, 23.894], [6.146, 6.785, 18.238], [6.16, 10.086, 18.18], [1.296, 10.171, 23.469], [0.149, 4.923, 23.89], [2.549, 6.675, 21.887], [9.158, 3.166, 18.292], [10.128, 5.113, 18.178], [8.95, 4.97, 20.154], [4.992, 1.377, 18.492], [10.326, 10.172, 22.078], [5.055, 5.067, 16.427], [3.724, 1.396, 20.203], [5.074, 10.172, 22.081], [6.55, 6.671, 23.462], [2.59, 1.425, 23.846], [5.403, 8.421, 23.894], [4.965, 8.434, 18.705], [9.213, 1.422, 22.361], [0.886, 10.131, 18.235], [2.548, 3.176, 21.886], [7.8, 6.676, 21.876], [7.578, 6.686, 19.758], [6.4, 8.446, 20.126], [2.591, 8.424, 23.843], [3.962, 8.422, 22.372], [8.864, 6.711, 18.182], [10.225, 8.41, 18.504], [5.403, 4.922, 23.894], [7.842, 8.423, 23.831], [0.891, 6.758, 18.178], [2.294, 10.17, 19.732], [10.108, 1.306, 18.508], [0.149, 8.421, 23.891], [5.074, 3.172, 22.081], [3.688, 4.956, 20.214], [6.55, 10.171, 23.463], [9.214, 8.422, 22.361], [0.01, 4.668, 16.253], [6.467, 1.481, 19.881], [6.185, 3.249, 18.01], [5.074, 6.671, 22.08], [3.961, 4.921, 22.373], [2.548, 10.178, 21.887], [6.436, 4.914, 19.947], [0.891, 5.374, 14.371], [6.665, 3.312, 14.864], [9.068, 10.449, 14.673], [5.174, 7.152, 15.512], [7.2, 10.2, 15.992], [3.798, 3.235, 14.91], [3.526, 0.029, 15.445], [10.477, 10.266, 15.658], [5.243, 3.286, 15.864], [5.525, 9.256, 14.772], [8.687, 3.858, 15.421], [0.048, 1.459, 16.49], [1.45, 10.193, 14.739], [5.073, 1.493, 16.43], [8.846, 10.208, 18.218], [1.672, 3.026, 15.679], [3.672, 10.133, 18.256]]}, "structure_after_r2SCAN": {"cell_angstrom": [10.5, 10.5, 29.0], "elements": "O O O O O O Si O Si Si Si O O O O O Si Si Si O O O O O O Si Si Si O O O Si O O O O Si O O O O Si O O O O Si Si O O Si Si O O Si O O O O O Si Si Si Si O O O Si O O O Si O O Hf O O Hf O Hf O O O Hf O Hf O O O O Hf O Hf Hf Hf Hf O O O O O O Hf O O O Hf O Hf O O O O Hf O O Hf Hf O O O Hf O O Hf O Hf O O O Hf Hf O O O Hf Hf O O O O Hf O O Ag O O Ag Ag O Ag Mo Mo O Ag O O O O Ag O", "tags": "10111001101101000101001001100010000101111001000010001111001111100101010121112212222122111221211121121122211112112222121221122112211122122111222111111111111111111", "positions_angstrom": [[7.773, 2.622, 9.728], [5.072, 6.774, 6.403], [6.014, 5.479, 9.336], [8.163, 4.344, 11.662], [1.104, 8.341, 11.887], [7.881, 7.636, 6.066], [1.552, 8.604, 6.409], [6.222, 7.387, 11.018], [4.398, 5.379, 9.56], [4.148, 9.952, 6.241], [8.106, 0.08, 11.572], [3.916, 6.668, 10.445], [2.979, 3.093, 6.31], [3.473, 2.542, 12.305], [3.766, 5.393, 8.133], [9.77, 1.144, 8.498], [4.413, 2.364, 6.542], [5.47, 9.485, 13.085], [8.202, 1.289, 8.902], [3.996, 4.014, 10.298], [1.189, 4.68, 7.892], [5.832, 3.13, 6.234], [1.737, 0.437, 11.952], [2.469, 7.542, 7.273], [9.342, 5.638, 5.345], [1.03, 6.753, 11.494], [3.287, 0.963, 11.817], [9.357, 4.074, 5.792], [6.7, 7.83, 8.258], [0.802, 9.751, 7.272], [1.072, 6.597, 9.847], [0.252, 5.694, 8.753], [4.373, 0.968, 5.694], [9.897, 6.681, 7.753], [2.63, 5.498, 5.81], [8.325, 6.579, 10.011], [3.447, 0.871, 8.695], [8.106, 1.632, 12.094], [0.652, 9.847, 9.825], [5.95, 2.957, 11.729], [10.036, 6.17, 11.924], [7.42, 2.819, 6.514], [1.883, 1.278, 8.512], [4.896, 5.263, 12.389], [0.444, 3.66, 5.704], [4.423, 2.023, 8.13], [1.805, 4.212, 6.436], [0.62, 0.262, 8.511], [6.891, 9.779, 12.315], [3.784, 10.035, 7.834], [9.432, 7.019, 6.213], [6.34, 7.835, 6.68], [4.348, 10.598, 12.709], [9.902, 4.674, 9.697], [6.815, 6.878, 9.592], [2.12, 5.977, 12.36], [8.34, 2.939, 5.106], [7.462, 1.465, 7.447], [4.75, 7.995, 12.87], [3.749, 0.716, 10.278], [4.532, 3.724, 11.797], [9.072, 5.42, 10.869], [4.876, 6.806, 11.761], [3.541, 6.37, 6.858], [8.438, 3.956, 7.19], [7.839, 0.07, 9.94], [2.795, 9.296, 5.536], [7.496, 2.915, 11.298], [5.598, 9.187, 6.116], [9.596, 10.028, 11.902], [0.24, 7.899, 5.669], [0.65, 9.81, 11.431], [8.74, 3.762, 21.651], [4.606, 7.304, 18.064], [3.212, 7.239, 19.481], [9.88, 9.026, 19.954], [8.739, 10.764, 21.652], [4.901, 2.009, 22.148], [2.175, 2.201, 19.442], [2.236, 7.258, 23.243], [8.783, 2.011, 23.608], [11.268, 7.26, 21.849], [11.267, 3.76, 21.851], [8.56, 3.79, 19.501], [3.53, 5.508, 23.619], [2.236, 3.758, 23.244], [2.142, 9.021, 19.777], [11.07, 9.158, 16.216], [9.884, 1.967, 20.018], [8.783, 5.51, 23.606], [7.49, 3.757, 23.238], [4.627, 9.027, 20.012], [10.153, 5.509, 22.136], [3.45, 3.762, 19.586], [5.939, 5.58, 18.295], [8.488, 10.735, 19.538], [1.09, 2.008, 23.664], [4.613, 3.72, 17.963], [2.161, 5.26, 19.296], [6.343, 2.007, 23.669], [7.083, 7.324, 18.022], [7.093, 10.656, 17.991], [2.236, 10.757, 23.244], [1.089, 5.51, 23.665], [3.489, 7.262, 21.662], [10.063, 3.748, 18.123], [11.08, 5.68, 18.038], [9.893, 5.554, 19.961], [5.957, 1.944, 18.299], [11.266, 10.758, 21.852], [5.951, 5.497, 16.21], [4.673, 1.971, 19.988], [6.014, 10.758, 21.856], [7.49, 7.257, 23.237], [3.53, 2.012, 23.62], [6.343, 9.007, 23.669], [5.925, 8.996, 18.466], [10.153, 2.009, 22.136], [1.818, 10.72, 17.957], [3.488, 3.763, 21.661], [8.74, 7.262, 21.651], [8.515, 7.252, 19.535], [7.344, 9.004, 19.892], [3.531, 9.011, 23.618], [4.902, 9.008, 22.146], [9.809, 7.282, 17.987], [11.162, 8.975, 18.284], [6.343, 5.508, 23.669], [8.782, 9.01, 23.606], [1.836, 7.332, 17.992], [3.227, 10.76, 19.484], [11.037, 1.911, 18.303], [1.089, 9.007, 23.666], [6.014, 3.758, 21.856], [4.652, 5.518, 19.988], [7.49, 10.757, 23.238], [10.154, 9.008, 22.136], [1.006, 5.087, 16.219], [7.411, 2.035, 19.7], [7.134, 3.774, 17.828], [6.014, 7.257, 21.854], [4.901, 5.508, 22.148], [3.488, 10.764, 21.662], [7.381, 5.478, 19.728], [1.537, 5.623, 14.275], [7.65, 3.76, 14.688], [9.795, 11.004, 14.587], [5.755, 7.522, 15.434], [7.687, 10.74, 15.297], [4.814, 3.612, 14.573], [4.158, 0.616, 15.552], [11.215, 10.826, 15.563], [6.193, 3.741, 15.621], [5.774, 9.553, 14.687], [9.722, 4.118, 15.304], [0.845, 2.089, 16.288], [2.162, 10.826, 14.614], [6.054, 1.968, 16.226], [9.803, 10.811, 17.984], [2.697, 3.356, 15.382], [4.596, 10.71, 18.014]]}, "run_times": ["melt and quench of 2 cells with the learned potential PET-MAD, 64 runs (161 atoms): 1,907 to 6,423 s each on 4 vCPUs (AMD EPYC, Intel Xeon).", "r²SCAN relaxation, 124 runs (161 atoms): 119 to 1,151 s each on 16 vCPUs (AMD EPYC, Intel Xeon).", "HSE06 single point, 4 runs (161 atoms): 482 to 932 s each on 16 vCPUs (AMD EPYC, Intel Xeon)."]}